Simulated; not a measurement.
{"formula": "Ca2PtRhO6", "space_group": "C2/m", "property": "dielectric response", "method": {"name": "PBEsol+U (U = 3.5 eV on Rh) perturbation theory, at 0 K, in its magnetic order", "program": "dft", "known_error": "In our tests of PBEsol on magnetic insulators, nearly all with a U, the electronic permittivity was typically 17% above the measured one (17 crystals, whose mean errors ran from 5 to 40%), and the static one typically 15% off, mostly too high, and at worst by about 43% (19, many measured at room temperature), but no tested crystal had a moment on a 4d or 5d metal."}, "notes": ["The indices and the reflectance, at normal incidence, hold well below the gap and above the vibrations, and the polarisability is by Clausius and Mossotti's relation. A single permittivity is a mean over directions, and the single index and the reflectance follow from the mean electronic permittivity. The principal indices are listed lowest first, and the birefringence is their spread.", "Tensors have x along a and y in the plane of a and b, and a Born tensor is that of the atom at its site's listed position, with a row for each direction of the field. An element's sites are numbered in the structure's order.", "The listed frequencies are harmonic, at Γ and transverse, with each degenerate set given once. Stability away from Γ wasn't calculated.", "The values leave out spin–orbit coupling.", "The remaining notes are on the crystal's structure and ground state.", "The magnetic orders were compared without spin–orbit coupling, which is strong on Rh, and can change which is lowest.", "r²SCAN can choose the wrong magnetic order, or give one to a crystal that really has none."], "caution": "Some of these results are doubtful; see the notes after them.", "structure": {"cell": {"a": 9.874, "b": 3.126, "c": 7.289, "beta": 90.42}, "sites": [["Ca", "4i", 0.2489, 0, 0.2572], ["Pt", "2a", 0, 0, 0], ["Rh", "2c", 0, 0, 0.5], ["O", "4i", 0.0776, 0, 0.7475], ["O", "4i", 0.3703, 0, 0.9554], ["O", "4i", 0.3727, 0, 0.5513]], "relaxed_in": "r²SCAN", "starting_structure": "a calculated one, made by putting other elements into a structure from the Materials Project or the Crystallography Open Database and relaxing it with the learned potential PET-OMat"}, "values": {"static_permittivity": 19.5, "electronic_permittivity": 12.0, "ionic_permittivity": 7.45, "refractive_index": 3.47, "principal_refractive_indices": [2.402, 3.112, 4.537], "birefringence": 2.135, "reflectance_below_the_gap": 0.305, "electronic_polarisability_Å3_per_formula_unit": 20.8, "static_permittivity_tensor": [[12.7, 0, 2.4], [0, 17.6, 0], [2.4, 0, 28.0]], "electronic_permittivity_tensor": [[5.79, 0, 0.62], [0, 9.68, 0], [0.62, 0, 20.6]], "born_charges_e": [{"site": "Ca", "mean": 2.73, "tensor": [[3.46, 0, 0], [0, 2.39, 0], [0.54, 0, 2.34]]}, {"site": "Pt", "mean": 2.27, "tensor": [[1.16, 0, -0.47], [0, 3.9, 0], [-0.68, 0, 1.76]]}, {"site": "Rh", "mean": 4.41, "tensor": [[1.81, 0, 0.76], [0, 5.82, 0], [3.14, 0, 5.59]]}, {"site": "O1", "mean": -2.01, "tensor": [[-1.24, 0, -0.07], [0, -1.11, 0], [-1.5, 0, -3.68]]}, {"site": "O2", "mean": -1.75, "tensor": [[-1.62, 0, -0.32], [0, -2.82, 0], [-0.42, 0, -0.8]]}, {"site": "O3", "mean": -2.31, "tensor": [[-2.08, 0, 0.24], [0, -3.32, 0], [0.15, 0, -1.53]]}], "infrared_active_frequencies_cm-1": [103, 135, 180, 181, 227, 263, 372, 388, 409, 488, 500, 507, 533, 570, 652], "permittivity_that_each_adds": [0.31, 0.2, 0.37, 0.89, 0.29, 1.48, 0.51, 0.36, 0.07, 0.44, 0.09, 1.17, 0.3, 0.42, 0.55], "other_optical_frequencies_cm-1": [149, 215, 255, 281, 303, 330, 464, 485, 534, 537, 558, 666], "highest_polar_longitudinal_frequency_cm-1": 683}, "ground_state": {"method": "r²SCAN", "program": "dft", "energy_above_hull_meV_per_atom": 0, "magnetic_order": "antiferromagnetic"}, "notes_on_the_results": {"notes": ["In r²SCAN the gap is under 0.3 eV, so the crystal was relaxed again in PBEsol+U, with a U of 3.5 eV on Rh. These results are for that crystal, and the structure that is given is the one from which it began. The new cell is 1.3% smaller, and its gap on the k-mesh is 0.31 eV.", "The k-mesh may be coarse for the vibrations. It wasn't refined further, since a small error in their forces would change the static permittivity by under 4%.", "The least direct gap is only 0.45 eV in PBEsol+U, whose gaps are usually too narrow, so the electronic permittivity and the figures that grow with it may be too large. In our tests r²SCAN's ε∞ was 7% above measurement in GaAs, but 29% in Cu₂O, whose band edge has d states.", "Of the 7.45 that the ions add to the mean permittivity, 1.48 comes from the vibration at 263 cm⁻¹ (kinetic energy 71% Ca, 11% O and 11% Rh), 1.17 from that at 507 cm⁻¹ (87% O and 11% Pt) and 0.89 from that at 181 cm⁻¹ (73% Ca and 24% Pt). The lowest vibration that adds 0.1 or more is at 103 cm⁻¹ (44% Rh, 39% Pt and 15% O), and adds 0.31. The polar vibrations' mean frequency, weighted by what each adds and taken over inverse squares, is 246 cm⁻¹.", "The lowest optical vibration's kinetic energy is 44% Rh, 39% Pt and 15% O, and the highest one's 100% O.", "With so narrow a gap the electronic permittivity can be far off.", "The structure's symmetry forbids piezoelectricity.", "A separate calculation in HSE06, on the structure that is given, gave a mean electronic permittivity of 6.68. HSE06 was usually the nearer to measurement in our tests on magnets, so this record's electronic permittivity and indices may be too high by more than its known error says. But with so narrow a gap HSE06's can be far off too.", "The remaining notes are on the crystal's structure and ground state.", "Without a U, the gap in r²SCAN of a compound with moments on an open d shell can be several times too narrow."]}, "run_times": {"this_property": ["PBEsol+U single point, 8 runs (20 atoms, spin-polarised): from 9 s (24 k-points, light settings) to 32 s (48 k-points) on 4 vCPUs (AMD EPYC), summing to 2.4 min.", "PBEsol+U single point (20 atoms, 192 k-points, spin-polarised): 17 s on 16 vCPUs (AMD EPYC).", "PBEsol+U search for the lowest filling of the orbitals, 2 runs (20 atoms, 15 k-points, spin-polarised, light settings): 6 to 15 s each on 4 vCPUs (AMD EPYC).", "PBEsol+U relaxation (20 atoms, 80 k-points, spin-polarised, 6 steps): 20 s on 16 vCPUs (AMD EPYC).", "PBEsol+U single point with band energies, 2 runs (20 atoms, 192 k-points, spin-polarised): 23 s (bands at 39 k-points) and 35 s (bands at 178 k-points) on 16 vCPUs (AMD EPYC).", "PBEsol+U DFPT Γ-point phonons, permittivity and Born charges with their ground state (20 atoms, 192 k-points, further k-points of its own for the field's response, spin-polarised): 5.8 min on 16 vCPUs (AMD EPYC).", "Together these used 2.2 vCPU-hours."]}}